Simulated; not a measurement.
{"formula": "V5MoAl2", "space_group": "P-4m2", "property": "electric field gradients and quadrupole couplings", "method": {"name": "r²SCAN", "program": "dft", "known_error": "In our tests on 74 crystals, none a known magnet or with a U, 83 quadrupole couplings lay typically 10% from the measured ones, but small ones can be far off, and in four salts with nearly degenerate d orbitals Fe's Mössbauer splittings were mostly 1.6 to 3 times too large."}, "notes": ["The gradients are for atoms at rest. Vzz is the tensor's principal value of largest size. A coupling is the size of eQVzz/h, for the isotope's tabulated quadrupole moment Q (Stone, IAEA, INDC(NDS)-0833, 2021). A site's number counts its element's sites in the structure's order.", "The gradients are those of the magnetic state, whose order, uneven filling of the orbitals or slight distortion can give a site a gradient or an asymmetry that the structure's symmetry forbids. Where it makes a site's atoms differ, the largest is given. An NQR line leaves out the hyperfine field of that order, which would split it.", "The remaining notes are on the crystal's structure and ground state.", "r²SCAN can give a metal moments that are too large, or that the real one lacks, and can choose the wrong order."], "caution": "Some of these results are doubtful; see the notes after them.", "structure": {"cell": {"a": 4.817, "c": 4.808}, "sites": [["V", "1a", 0, 0, 0], ["V", "4k", 0.2535, 0.5, 0.2538], ["Mo", "1d", 0, 0, 0.5], ["Al", "2g", 0, 0.5, 0.7535]], "relaxed_in": "r²SCAN", "starting_structure": "a calculated one from the Open Quantum Materials Database"}, "values": {"sites": {"V1": {"Vzz_1e21_V_per_m2": 2.83, "asymmetry": 0.0, "isotope": "51V", "quadrupole_coupling_size_MHz": 3.55, "highest_NQR_line_MHz": 0.761}, "V2": {"Vzz_1e21_V_per_m2": 3.81, "asymmetry": 0.06, "isotope": "51V", "quadrupole_coupling_size_MHz": 4.79, "highest_NQR_line_MHz": 1.03}, "Mo": {"Vzz_1e21_V_per_m2": 19.0, "asymmetry": 0.0, "isotope": "95Mo", "quadrupole_coupling_size_MHz": 10.1, "highest_NQR_line_MHz": 3.03}, "Al": {"Vzz_1e21_V_per_m2": 0.08, "asymmetry": 0.47, "Vzz_axis": "along c", "isotope": "27Al", "quadrupole_coupling_size_MHz": 0.297, "highest_NQR_line_MHz": 0.086}}}, "ground_state": {"method": "r²SCAN", "program": "dft", "energy_above_hull_meV_per_atom": 75, "magnetic_order": "ferromagnetic", "kind_of_order_is_decided_in_this_method": false}, "notes_on_the_results": {"notes": ["By Löwdin's projections, Al's p orbital along the axis of Vzz holds 0.91 electrons, and the two across it 0.91 each on average. These counts move charge from anions to cations, so they compare only between sites with like neighbours, and to about 0.03 electron. In our tests an imbalance of under 0.2 electron followed the gradient poorly.", "At V1, V2 and Mo, a coarser mesh of k-points may change the gradient by up to a quarter, or by 0.04 × 10²¹ V/m² where it is small.", "The remaining notes are on the crystal's structure and ground state.", "The magnetic order is undecided, since the lowest states are too close to rank with confidence."]}, "run_times": {"this_property": ["r²SCAN single point with electric field gradients, 2 runs (8 atoms, spin-polarised): 48 s (1,694 k-points) and 93 s (3,528 k-points) on 16 vCPUs (AMD EPYC).", "r²SCAN single point (8 atoms, 768 k-points, spin-polarised): 91 s on 4 vCPUs (AMD EPYC).", "Together these used 44 vCPU-minutes."]}}